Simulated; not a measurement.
{"formula": "MgAu3", "space_group": "P6_3/mmc", "property": "Bader charges", "method": {"name": "r²SCAN, with Bader's analysis of the density", "program": "our DFT code", "known_error": "In our tests on over 100 crystals, our DFT code's and VASP's mean charges of an element differed by 0.01 e in the median, and by about 0.3 e at most, in perchlorates, where our DFT code's match a calculation with all the electrons."}, "notes": ["A Bader charge is not an oxidation state: in a salt it's usually smaller, and in an alloy it also counts how the atoms share the space.", "Our own script averages the atoms' charges, and gives any maximum of the density on a bond between two like atoms of a non-metal or metalloid to those atoms.", "Electrons between the atoms, as in an electride, count as an atom's unless the density has a maximum there.", "The values leave out spin–orbit coupling."], "structure": {"cell": {"a": 5.795, "c": 4.759}, "sites": [["Mg", "2c", "1/3", "2/3", 0.25], ["Au", "6h", 0.8318, 0.6636, 0.25]], "relaxed_in": "r²SCAN", "starting_structure": "a calculated one from the Materials Project"}, "values": {"mean_charges_e": {"Mg": 1.66, "Au": -0.55}, "mean_basin_volumes_Å3": {"Mg": 5.6, "Au": 21.2}}, "ground_state": {"method": "r²SCAN", "program": "our DFT code", "energy_above_hull_meV_per_atom": 6, "magnetic_order": "none"}, "notes_on_the_results": {"notes": ["The remaining notes are on the crystal's structure and ground state.", "The crystal lies 6 meV per atom above another structure of this formula, one from the Materials Project in space group Cmcm."]}, "run_times": {"this_property": ["Our DFT code, r²SCAN single point with Bader charges (8 atoms, 810 k-points): 23 s on 4 vCPUs (Intel Xeon)."]}}